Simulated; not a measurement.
{"title": "Selective deposition: a molecule's loss from a full layer of AcOH [acetic acid] on amorphous Al₂O₃ with 7.2 OH per nm², by heat", "notation": "A star marks what is bound to the surface. Where an atom or a bond is called the face's, it may be the layer's.", "scope": "Only a few sorts of loss were searched, and “the by-product” is whatever leaves the layer. The molecule's going back as it came isn't among them. A step that takes a proton of the face's was tried only for a molecule with one nearby. No other isomer of what leaves was searched.", "series": [{"series": "Selective deposition: a molecule's loss from a layer of AcOH [acetic acid] on each surface, by heat", "what_changes": "the surface"}, {"series": "Selective deposition: a molecule's loss from a layer of each inhibitor on amorphous Al₂O₃ with 7.2 OH per nm², by heat", "what_changes": "the inhibitor"}], "method": {"slab": "The slab was cut from a glass that the learned potential PET-MAD-S 1.6 quenched from the melt, and that r²SCAN+rVV10 relaxed to zero stress. Its lower part is held, and carries three split water molecules. That potential placed the water, and annealed the slab, and r²SCAN+rVV10 then chose among several forms. It carries a layer of C₂H₃O₂ from AcOH, held by O–Al bonds, in place of some of the face's OH (AcOH + OH* → C₂H₃O₂* + H₂O), with 6 in the cell, or 5.4 per nm². Learned potentials proposed that packing, and it's full by our own criterion. For each sort of loss up to three molecules were tried, from the half that the potential finds better held (or the nearest pairs, for a disulfide), and the easiest is given. A weaker one may go sooner, and the last ones later. For this record DFT relaxed all but the 52 held atoms of the slab's 141 (Al₃₆C₁₂H₂₆O₆₇), in a periodic cell of 10.36 by 10.70 Å at 90° (1.11 nm²) that is 30 Å high.", "dft": "Plane-wave PAW DFT, with a cutoff of 540 eV (around which the plane waves fade out), the Γ point alone, Gaussian smearing of 0.01 eV and a dipole correction. Each gas is one molecule in a box, at the same cutoff. Structures were converged on r²SCAN+rVV10's own forces, to 0.03 eV/Å unless a doubt says otherwise, by our optimiser, in which a learned potential only chooses the next point. Each energy is then a single point with a search for lower electronic states, magnetic ones included. The values in HSE06-D3(BJ), optB88-vdW, rev-vdW-DF2 and ωB97M-V are such single points on r²SCAN+rVV10's structures, and not those methods' own minima or saddles.", "search_for_reactions": "The sorts of reaction were chosen by rule, from the molecule's groups and the face's sites. Each was searched with the potential PET-MAD (PET-MAD-S 1.6, learned from r²SCAN without spin), with D3(BJ) added, from many conformers at a few sites of each kind, by climbing from half-made bonds and by driving them. DFT followed the likeliest paths of the likeliest sorts, going by their tops and by how firmly their products are held. A product is its own path's, and a lower one may lie at another site. A saddle has a negative curvature in DFT, and was followed down on both sides. No barrier was searched for between the layer and a path's own start. A lower path, or another reaction altogether, may exist.", "warnings": "The optimiser's points go through the program's interface for dynamics, which can warn of a trajectory's energy whenever the search jumps to an unrelated structure. A real change of electronic state at a given structure shows against its single point, and is then listed as a doubt.", "states": "All of these are r²SCAN+rVV10's, unless a key names another method. An atom's number is its place in the cell, and a bonded neighbour is any atom within about 1.3 times the sum of the covalent radii, which at a saddle can be a mere contact. Energies count from the surface before the step, with any arriving gas far away. An imaginary wavenumber is from DFT's curvature along a direction that the optimiser's model gave, so its size is a lower limit. A slab's gap and edges are those of the whole thin slab at its k-points, surface states and underside included, so they aren't the material's own. Where a molecule has no bound empty level, its LUMO is a state of its box. The dipole is the whole cell's, and is positive where its positive end is on top. Positions are those of the molecule and the atoms that hold it, with the vacuum along +z."}, "known_errors": ["This method's transition states missed our check against measurements: r²SCAN+rVV10 put 18 of 19, mostly of small molecules on silicon and metals, lower against the gas than experiments do, and was off by 0.38 eV on average (76% of their mean size, or 3.7 decades in a rate at 250 °C), and rev-vdW-DF2 by 0.30 eV (59%). A second check judged r²SCAN+rVV10's mean errors by pass marks that we fixed beforehand. Its measurements are mostly of small molecules, and its desorptions mostly of weakly bound ones, near 200 K. The 55 free-energy barriers to desorption from metals were 22% off, mostly too high, which passes, but is no better than guessing one value for all (rev-vdW-DF2 was 30% off, mostly too low, and misses). Without Au and Ag r²SCAN+rVV10's error is 32%, which would miss. The 31 on bare oxides and graphite were 18% off, which passes (rev-vdW-DF2 was 29% off, and misses). The 20 prefactors of desorption were 1.5 decades off, mostly too high, which only just passes, but is no better than guessing one value for all. The 16 free-energy barriers to a first reaction on metals were 26% off, mostly too low, which misses (rev-vdW-DF2 was 26% off, mostly too low, and misses). The 14 free-energy barriers to a layer's decomposition on metals were 51% off, mostly too high, which misses, and is no better than guessing one value for all (rev-vdW-DF2 was 50% off, and misses). The worst was four times too high, in a perfect layer that left its fragments no free site, and 3 more layers gave no value. The 10 chances that a precursor reacts at a collision were 4.2 decades off, too high in 8, which misses, and is no better than guessing one value for all (rev-vdW-DF2 was 4.0 decades off, too high in 8, and misses). About half of those references are our estimates from the dose that saturates a face, whereas the calculation is for its best site. The 12 chances that H₂ or CH₄ reacts at a collision with a metal were 1.6 decades off, too high in 12, which passes (rev-vdW-DF2 was 1.0 decades off, too high in 10, and passes). The 43 full layers' densities were 27% off, which misses. On metals the outcome was right for 42 of 43 molecules that react on heating, and 18 of 27 that leave whole, which misses. Another 5 of its slowest cases hadn't ended. No rate was checked for a precursor of Mo, Ru or Hf, on a native oxide, or for any precursor on a layer.", "Outside the rates, energies are electronic ones, extrapolated to no smearing, with no zero-point, thermal or entropy terms and no spin–orbit coupling. They hold for this slab and coverage, and the slab's size wasn't varied for this case.", "The layer is one small, perfect patch, and its neighbours' rearranging adds noise to every energy. A molecule beside a gap, a step or an earlier loss may go much sooner. One that has made further bonds to the face or to its neighbours, which this layer leaves out, may go much later.", "These are calculated steps on ideal slabs, and no forecast of whether or where a film grows, even where the methods agree. A rule that we built on such steps called 22 of 50 published cases of selective deposition rightly (44%), where always saying “no selectivity” gets 25.", "The Al₂O₃ slab isn't in its lowest form. The values here count from the slab as it was prepared, unless they say otherwise."], "doubts": ["This is one patch of 1.1 nm² of one glass, whose sites differ from each other and from other patches'.", "Some of these results are doubtful; see the notes after them."], "reactions": [{"sort": "leaving with a proton of the face's", "equation": "C₂H₃O₂* + H* → AcOH", "reacting_bonds": {"where_the_path's_search_began": "with the proton of an OH bonded to two Al, for the second molecule that was tried", "bonds_to_form": ["H98–O110"], "bonds_to_break": ["O71–H98"], "bonds_free_to_break_or_stay": ["O109–Al73", "O110–Al86"]}, "outcome": "One saddle was found on the path.", "doubts": ["Some of these results are doubtful; see the notes after them."], "values": [{"quantity": "energy of the highest saddle, from the surface before it", "eV": {"r²SCAN+rVV10": 1.75, "HSE06-D3(BJ)": 1.77, "optB88-vdW": 1.64, "rev-vdW-DF2": 1.62, "ωB97M-V": 1.78}, "agreement": "The slab's 5 methods with dispersion agree on the sign, and span 0.16 eV, or 9% of r²SCAN+rVV10's value."}, {"quantity": "reaction energy with all the products on the surface, from the surface before it"}, {"quantity": "reaction energy with the by-product in the gas, from the surface before it"}, {"quantity": "desorption energy of the by-product, which includes the surface's relaxation afterwards, with no barrier searched for", "eV": {"r²SCAN+rVV10": 0.51, "HSE06-D3(BJ)": 0.31, "optB88-vdW": 0.53, "rev-vdW-DF2": 0.34, "ωB97M-V": 0.52}, "agreement": "The slab's 5 methods with dispersion agree on the sign, and span 0.22 eV, or 43% of r²SCAN+rVV10's value."}], "states": [{"state": "the path's start", "is": "a minimum", "energy_eV": 0.0, "lengths_Å": {"H98–O110": 2.72, "O71–H98": 0.98, "O109–Al73": 1.83, "O110–Al86": 1.88}}, {"state": "the saddle", "is": "a saddle", "energy_eV": 1.75, "lengths_Å": {"H98–O110": 1.03, "O71–H98": 1.7, "O109–Al73": 1.9, "O110–Al86": 2.11}, "angles_deg": {"O71–H98–O110": 125, "Al86–O110–H98": 81}, "imaginary_wavenumber_per_cm": 168, "bonded_neighbours_Å": {"O71": "Al87 1.74, Al86 1.86", "Al73": "O57 1.81, O76 1.85, O78 1.88, O109 1.90, O130 1.92", "Al86": "O56 1.77, O61 1.84, O71 1.86, O70 1.92, O50 1.97, O110 2.11", "H98": "O110 1.03", "O109": "C108 1.23, Al73 1.90", "O110": "H98 1.03, C108 1.32, Al86 2.11"}, "bader_charges_e": {"O71": -1.65, "Al73": 2.6, "Al86": 2.6, "H98": 0.67, "O109": -1.36, "O110": -1.3}, "gap_eV": {"r²SCAN+rVV10": 4.12, "HSE06-D3(BJ)": 5.43}, "dipole_e_Å": 0.27}, {"state": "the path's end", "is": "a minimum", "energy_eV": 1.31, "lengths_Å": {"H98–O110": 1.04, "O71–H98": 2.51, "O109–Al73": 1.92, "O110–Al86": 2.11}, "bonded_neighbours_Å": {"O71": "Al87 1.74, Al72 1.91, Al86 1.98", "Al73": "O57 1.80, O78 1.84, O76 1.86, O130 1.91, O109 1.92", "Al86": "O56 1.79, O61 1.87, O70 1.91, O50 1.96, O71 1.98, O110 2.11", "H98": "O110 1.04", "O109": "C108 1.23, Al73 1.92", "O110": "H98 1.04, C108 1.32, Al86 2.11"}, "bader_charges_e": {"O71": -1.69, "Al73": 2.6, "Al86": 2.6, "H98": 0.68, "O109": -1.36, "O110": -1.3}, "gap_eV": {"r²SCAN+rVV10": 4.19, "HSE06-D3(BJ)": 5.48}, "dipole_e_Å": 0.53, "other_bonds_since_the_reactants": "O71–Al72 formed"}, {"state": "the surface after the step", "is": "a minimum", "bonded_neighbours_Å": {"O71": "Al87 1.78, Al72 1.90, Al86 1.97", "Al73": "O57 1.76, O130 1.77, O78 1.77, O76 1.81", "Al86": "O56 1.82, O61 1.85, O124 1.87, O71 1.97, O50 1.97, O70 2.11"}, "bader_charges_e": {"O71": -1.7, "Al73": 2.58, "Al86": 2.6}, "gap_eV": {"r²SCAN+rVV10": 4.49, "HSE06-D3(BJ)": 5.57}, "band_edges_from_the_vacuum_eV": {"r²SCAN+rVV10": {"highest_filled": -5.87, "lowest_empty": -1.38}, "HSE06-D3(BJ)": {"highest_filled": -6.72, "lowest_empty": -1.15}}, "dipole_e_Å": 0.19, "other_bonds_since_the_reactants": "O70–Al83, O71–Al72 and Al86–O124 formed, and Al82–O130 parted"}, {"state": "the leaving gas", "is": "a molecule of C₂H₄O₂", "lengths_Å": {"H98–O110": 0.97}, "bonded_neighbours_Å": {"H98": "O110 0.97", "O109": "C108 1.20", "O110": "H98 0.97, C108 1.36"}, "bader_charges_e": {"H98": 0.59, "O109": -1.23, "O110": -1.15}, "homo_lumo_gap_eV": {"r²SCAN+rVV10": 6.05, "HSE06-D3(BJ)": 7.22}}], "positions_Å": {"the saddle": "O50 10.75 7.59 12.84; O56 8.57 5.93 13.31; O57 13.27 8.63 13.02; O61 10.75 5.65 14.62; O70 8.73 8.69 13.85; O71 8.23 6.97 15.60; Al73 13.96 8.35 14.66; O76 13.72 6.53 14.86; O78 15.78 7.85 14.66; Al86 9.56 7.01 14.30; Al87 7.57 5.39 15.92; H98 9.56 7.65 16.41; C107 11.75 7.36 17.84; C108 11.58 8.01 16.53; O109 12.52 8.50 15.89; O110 10.40 8.03 15.95; H111 12.29 6.42 17.65; H112 10.80 7.12 18.31; H113 12.38 7.98 18.47; O130 14.32 10.19 15.12", "the surface after the step": "O50 10.72 7.63 12.87; O56 8.64 6.04 13.30; O57 13.26 8.62 12.87; O61 10.74 5.63 14.59; O70 8.80 9.00 14.02; O71 7.87 7.12 15.31; Al72 7.02 8.34 14.11; Al73 14.03 8.33 14.43; O76 13.63 6.62 14.87; O78 15.72 7.83 14.59; Al86 9.63 7.09 14.41; Al87 7.49 5.47 15.85; O124 10.65 7.92 15.75; O130 13.71 9.89 15.19"}, "notes_on_the_results": {"doubts": ["Its top has no imaginary vibration among the atoms that were moved, so it's very flat, or needs more of the face to move.", "By the surface after the step, Al82–O130 parted too. The energies include that."]}}], "other_sorts_that_were_searched": [{"sort": "loss of its tail with a proton of the face's", "equation": "C₂H₃O₂* + H* → CH₄ + CO₂*", "outcome": "The potential ranked it behind those above, so DFT didn't follow it."}], "notes_on_the_results": {"doubts": ["The step C₂H₃O₂* + H* → AcOH uses up a cell's 2 remaining acidic H, so by itself it can take at most 2 of its 6 molecules, and only thins the layer.", "The layer is crowded, in that its weakest molecule gains 1.1 eV less than a lone one in r²SCAN+rVV10. Any one molecule's loss can relieve that, so a fast loss may only thin the layer."]}, "run_times": ["r²SCAN+rVV10 relaxation, with the learned potential PET-MAD choosing the steps, 2 runs (133 to 141 atoms): 59 to 149 s each on 16 vCPUs (AMD EPYC).", "r²SCAN+rVV10 single point, with a search for lower electronic states, 6 runs (133 to 141 atoms): 50 to 82 s each on 16 vCPUs (AMD EPYC, Intel Xeon).", "search for the step's paths with the learned potential PET-MAD and D3(BJ), 2 runs (141 atoms): 5,114 to 7,260 s each on 32 vCPUs (AMD EPYC).", "r²SCAN+rVV10 search for saddles and their ends in the DFT code, with the learned potential PET-MAD choosing the steps (141 atoms): 711 s on 16 vCPUs (AMD EPYC).", "r²SCAN+rVV10 relaxation of a molecule in the DFT code, with the learned potential PET-MAD choosing the steps (8 atoms): 32 s on 8 vCPUs (AMD EPYC).", "r²SCAN+rVV10 single point of a molecule in the DFT code, with a search for lower electronic states (8 atoms): 33 s on 8 vCPUs (AMD EPYC).", "rev-vdW-DF2 single point of a molecule in the DFT code, with a search for lower electronic states (8 atoms): 24 s on 8 vCPUs (AMD EPYC).", "optB88-vdW single point of a molecule in the DFT code, with a search for lower electronic states (8 atoms): 24 s on 8 vCPUs (AMD EPYC).", "HSE06-D3(BJ) single point of a molecule in the DFT code, with a search for lower electronic states (8 atoms): 27 s on 8 vCPUs (AMD EPYC).", "ωB97M-V single point of a molecule in the DFT code, with a search for lower electronic states (8 atoms): 74 s on 8 vCPUs (AMD EPYC).", "rev-vdW-DF2 single point, with a search for lower electronic states (141 atoms): 38 s on 16 vCPUs (AMD EPYC).", "optB88-vdW single point, with a search for lower electronic states (141 atoms): 58 s on 16 vCPUs (AMD EPYC).", "HSE06-D3(BJ) single point, with a search for lower electronic states (141 atoms): 17 s on one H200.", "ωB97M-V single point, with a search for lower electronic states (141 atoms): 27 s on one H200.", "rev-vdW-DF2 single points on 3 structures in the DFT code, with a search for lower electronic states (141 atoms): 101 s on 16 vCPUs (AMD EPYC).", "optB88-vdW single points on 3 structures in the DFT code, with a search for lower electronic states (141 atoms): 154 s on 16 vCPUs (AMD EPYC).", "HSE06-D3(BJ) single points on 3 structures in the DFT code, with a search for lower electronic states (141 atoms): 34 s on one H200.", "ωB97M-V single points on 3 structures in the DFT code, with a search for lower electronic states (141 atoms): 85 s on one H200.", "r²SCAN+rVV10 force constants by finite differences in the DFT code, 6 runs (133 to 141 atoms): 97 to 719 s each on 16 vCPUs (AMD EPYC).", "r²SCAN+rVV10 force constants by finite differences in the DFT code (8 atoms): 250 s on 8 vCPUs (AMD EPYC)."]}